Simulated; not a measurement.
{"formula": "Ag5IO6", "space_group": "R-3c", "property": "relaxed structure and ground state", "method": {"name": "BLYP", "program": "dft", "in_general": "The crystal is relaxed with density functional theory in a plane-wave PAW code, using BLYP, a GGA functional, with spin. DFT starts from a learned potential's guess (PET-MAD or PET-OMat) where that lies near the starting structure, and from the starting structure too where the guess goes far. A few collinear magnetic orders are tried wherever a moment survives, and the relaxation keeps the starting symmetry unless such an order lowers it. All this is at 0 K, for perfectly ordered crystals, without zero-point energy, spin–orbit coupling, a Hubbard U or long-range dispersion forces."}, "values": {"volume_Å3_per_atom": 15.18, "density_g_per_cm3": 6.95, "formation_energy_eV_per_atom": -0.139, "band_gap_eV": 0.14, "least_direct_gap_eV": 0.15, "magnetic_order": "none"}, "structure": {"cell": {"a": 6.163, "c": 33.222}, "sites": [["Ag", "12c", 0, 0, 0.1494], ["Ag", "18e", 0.2926, 0, 0.25], ["I", "6b", 0, 0, 0], ["O", "36f", 0.0653, 0.2895, 0.4665]], "relaxed_in": "BLYP", "starting_structure": "a measured one from the Crystallography Open Database", "before_relaxation": {"space_group": "R-3c", "cell": {"a": 5.937, "c": 32.147}, "sites": [["Ag", "12c", 0, 0, 0.1555], ["Ag", "18e", 0.3046, 0, 0.25], ["I", "6b", 0, 0, 0], ["O", "36f", 0.033, 0.2779, 0.4659]]}}, "measured": ["Measured at an unlisted temperature: a = 5.937 Å and c = 32.147 Å (Kovalevskiy and Jansen, Zeitschrift für anorganische und allgemeine Chemie, 2006; COD 1509923). The relaxed volume is 11.4% larger. In the measured cell, the relaxed fractional coordinates put every atom within 0.20 Å of its measured place."], "notes_on_the_results": {"notes": ["Relaxed Ag₅IO₆: space group R-3c, 24 atoms in the primitive cell, 15.18 Å³ per atom, 6.95 g/cm³", "Neighbours: Ag1 has 6 O (3 at 2.66 and 3 at 2.67 Å) and 3 Ag at 3.10 Å. Ag2 has 6 O (2 at 2.21, 2 at 2.92 and 2 at 2.95 Å, the nearest two 164° apart) and 4 Ag (2 at 3.10 and 2 at 3.12 Å). I has 6 O at 1.97 Å [IO₆ octahedron]. O has 1 I at 1.97 Å and 5 Ag (1 at 2.21 and 4 at 2.66 to 2.95 Å).", "DFT ends in this structure both from the starting structure and from a learned potential's guess.", "Formation energy: −0.139 eV per atom, from fcc Ag (space group Fm-3m), solid I₂ (space group Cmce) and O₂ molecules.", "Magnetism: no moments. No lower state came from starting with parallel or opposed spins.", "Band gap (BLYP): 0.14 eV, indirect, from a point near k = (0.17, 0, 0.17) to Γ. At their nearest, the two edges' k-points lie 0.20 Å⁻¹ apart. The least direct gap is 0.15 eV, at Γ. Here k is in the reciprocal axes of the conventional cell."]}, "run_times": {"this_calculation": ["BLYP single point, 8 runs (24 atoms): from 13 s (108 k-points) to 54 s (32 k-points, spin-polarised) on 4 vCPUs, summing to 3.8 min.", "BLYP relaxation (24 atoms, 196 k-points, 8 steps): 14 s on 16 vCPUs (AMD EPYC).", "BLYP relaxation (24 atoms, 49 k-points, 6 steps): 18 s on 4 vCPUs (AMD EPYC).", "BLYP single point with band energies (24 atoms, 64 k-points, bands at 49 k-points): 8 s on 16 vCPUs (AMD EPYC).", "BLYP single point with band energies (24 atoms, 64 k-points, bands at 15 k-points): 13 s on 4 vCPUs (AMD EPYC).", "Together these used 23 vCPU-minutes."]}}